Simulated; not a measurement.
{"formula": "La4Ru2In5", "space_group": "P2/m", "property": "electric field gradients and quadrupole couplings", "method": {"name": "r²SCAN", "program": "dft", "known_error": "In our tests on 74 crystals, 83 quadrupole couplings of various elements lay typically 10% from the measured ones, and within 25% four times in five, though small ones can be far off."}, "notes": ["The gradients are for atoms at rest. Vzz is the tensor's principal value of largest size. A coupling is the size of eQVzz/h, for the isotope's tabulated quadrupole moment Q (Stone, IAEA, INDC(NDS)-0833, 2021). A site's number counts its element's sites in the structure's order.", "Spin–orbit coupling is left out, which can move the gradients at and beside In. In our tests it moved some heavy elements' by next to nothing, and Bi's in Bi₂Se₃ by over half."], "caution": "Some of these results are doubtful; see the notes after them.", "structure": {"cell": {"a": 7.89, "b": 3.904, "c": 9.76, "beta": 93.24}, "sites": [["La", "2m", 0.2875, 0, 0.5525], ["La", "2m", 0.3311, 0, 0.156], ["Ru", "2n", 0.4172, 0.5, 0.3483], ["In", "1b", 0, 0.5, 0], ["In", "2n", 0.0485, 0.5, 0.3243], ["In", "2n", 0.3137, 0.5, 0.8413]], "relaxed_in": "r²SCAN", "starting_structure": "a calculated one from the Alexandria database"}, "values": {"sites": {"La1": {"Vzz_1e21_V_per_m2": 4.34, "asymmetry": 0.46, "isotope": "139La", "quadrupole_coupling_size_MHz": 21.6, "highest_NQR_line_MHz": 4.54}, "La2": {"Vzz_1e21_V_per_m2": 1.64, "asymmetry": 0.84, "isotope": "139La", "quadrupole_coupling_size_MHz": 8.15, "highest_NQR_line_MHz": 1.61}, "Ru": {"Vzz_1e21_V_per_m2": 10.2, "asymmetry": 0.91, "isotope": "101Ru", "quadrupole_coupling_size_MHz": 113, "highest_NQR_line_MHz": 30.4}, "In1": {"Vzz_1e21_V_per_m2": -15.4, "asymmetry": 0.84, "Vzz_axis": "at 61° to its shortest bond (to In)", "isotope": "115In", "quadrupole_coupling_size_MHz": 287, "highest_NQR_line_MHz": 45.0}, "In2": {"Vzz_1e21_V_per_m2": -13.5, "asymmetry": 0.22, "Vzz_axis": "along a (towards a neighbouring Ru)", "isotope": "115In", "quadrupole_coupling_size_MHz": 252, "highest_NQR_line_MHz": 41.9}, "In3": {"Vzz_1e21_V_per_m2": -11.1, "asymmetry": 0.42, "Vzz_axis": "at 24° to its shortest bond (to Ru)", "isotope": "115In", "quadrupole_coupling_size_MHz": 207, "highest_NQR_line_MHz": 34.0}}}, "ground_state": {"method": "r²SCAN", "program": "dft", "energy_above_hull_meV_per_atom": 114, "magnetic_order": "none"}, "notes_on_the_results": {"notes": ["By Löwdin's projections, In1's p orbital along the axis of Vzz holds 0.78 electrons, and the two across it 0.58 each on average; In2's p orbital along the axis of Vzz holds 0.76 electrons, and the two across it 0.64 each on average; In3's p orbital along the axis of Vzz holds 0.74 electrons, and the two across it 0.64 each on average. These counts move charge from anions to cations, so they compare only between sites with like neighbours, and to about 0.03 electron. In our tests an imbalance of under 0.2 electron followed the gradient poorly.", "At La1, La2 and Ru, a coarser mesh of k-points may change the gradient by up to a quarter, or by 0.04 × 10²¹ V/m² where it is small.", "Where the asymmetry is near 1, Vzz's sign and axis say little."]}, "run_times": {"this_property": ["r²SCAN single point with electric field gradients, 2 runs (11 atoms): 13 s (300 k-points) and 22 s (660 k-points) on 16 vCPUs (AMD EPYC).", "r²SCAN single point (11 atoms, 300 k-points): 19 s on 16 vCPUs (AMD EPYC).", "Together these used 14 vCPU-minutes."]}}